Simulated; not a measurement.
{"material": "amorphous Si₅₉Ba₂₈Mg₁₃ oxide", "nominal_atomic_percent": {"Ba": 10.81, "Mg": 5.02, "O": 61.39, "Si": 22.78}, "how_its_cells_were_made": "The learned potential PET-MAD-S 1.6 cooled 6 melts of about 101 atoms (starting temperature 3700 to 4000 K) at 81 to 89 K/ps, with its pressure corrected to DFT's, to 45% of their starting temperature, and then to 300 K in a few ps. VASP, in r²SCAN+rVV10 without spin, then relaxed each glass's atoms and volume at 0 K. Springs kept the hot anions from pairing. So fast a quench leaves more disorder than a real glass has, and the composition may really crystallise or unmix.", "cell": "Number 2 of 6. One cell's values scatter about the glass's.", "atoms_in_the_cell": {"Ba": 11, "Mg": 5, "O": 62, "Si": 23}, "structure": {"method": "A learned potential's quench, last relaxed in r²SCAN+rVV10 by our DFT code.", "cubic_cell_side_angstrom": 11.484, "positions_angstrom": {"Ba": [[7.44, 5.93, 4.61], [10.95, 11.27, 9.26], [1.53, 1.63, 1.13], [0.3, 5.99, 0.63], [4.78, 9.9, 1.17], [10.62, 5.03, 7.85], [8.59, 11.48, 0.65], [0.08, 7.84, 4.85], [5.21, 9.62, 5.29], [3.31, 5.34, 6.03], [5.5, 1.81, 6.74]], "Mg": [[4.48, 7.13, 10.24], [5.2, 1.13, 10.41], [1.44, 3.67, 9.89], [10.09, 2.92, 2.77], [8.59, 0.58, 4.15]], "O": [[7.28, 7.75, 7.01], [6.9, 3.42, 1.2], [11.32, 11.07, 0.79], [10.28, 8.62, 1.66], [3.38, 6.71, 8.55], [0.89, 8.77, 0.12], [1.78, 11.29, 7.55], [6.03, 0.89, 0.82], [3.79, 0.18, 5.81], [8.5, 7.24, 11.25], [7.64, 10.84, 5.41], [9.59, 6.78, 6.32], [8.73, 4.28, 3.01], [9.16, 4.53, 0.43], [1.18, 6.69, 6.98], [8.13, 2.09, 5.54], [0.97, 9.39, 2.69], [10.59, 1.63, 4.16], [4.62, 5.02, 10.47], [1.37, 5.95, 3.65], [2.78, 3.63, 3.51], [3.98, 0.81, 8.79], [5.09, 2.4, 2.87], [3.36, 8.53, 10.92], [8.56, 3.08, 7.95], [9.05, 10.48, 3.01], [1.5, 1.7, 9.45], [9.65, 9.57, 10.42], [5.93, 6.38, 8.79], [2.69, 11.39, 2.49], [9.12, 0.49, 7.39], [7.67, 1.46, 2.73], [7.32, 6.01, 1.73], [7.01, 4.25, 9.65], [10.65, 2.45, 6.65], [9.23, 9.44, 7.12], [5.61, 10.65, 10.27], [7.33, 8.82, 9.57], [5.06, 7.11, 6.17], [6.58, 1.69, 9.12], [9.34, 7.41, 8.8], [4.33, 4.57, 1.58], [8.77, 2.33, 10.4], [1.41, 1.44, 5.6], [10.21, 2.15, 0.98], [0.35, 3.83, 2.37], [1.67, 10.39, 4.95], [3.55, 9.13, 3.51], [5.8, 7.58, 0.18], [1.1, 5.62, 9.34], [11.04, 3.69, 10.36], [2.24, 4.31, 0.04], [9.02, 7.86, 3.86], [7.58, 8.68, 1.76], [4.93, 4.07, 7.87], [5.17, 8.83, 8.24], [4.06, 2.51, 11.25], [1.33, 8.33, 9.11], [6.87, 10.7, 7.84], [5.1, 4.71, 4.2], [2.06, 10.71, 10.06], [0.59, 3.79, 4.98]], "Si": [[8.19, 10.69, 6.88], [9.86, 3.17, 11.3], [2.46, 0.47, 8.95], [2.22, 0.07, 5.97], [8.77, 8.31, 10.07], [9.06, 2.04, 6.79], [3.84, 4.04, 0.12], [7.23, 7.36, 0.8], [1.78, 6.84, 8.48], [8.0, 4.53, 1.61], [6.39, 2.01, 1.93], [0.09, 9.6, 1.3], [0.07, 2.26, 5.27], [7.66, 2.81, 9.32], [8.99, 8.92, 2.69], [6.19, 9.84, 9.07], [5.56, 4.8, 9.13], [1.97, 9.09, 10.4], [1.28, 4.37, 3.55], [8.88, 7.83, 7.27], [2.29, 10.13, 3.38], [4.37, 3.87, 3.06], [5.75, 7.43, 7.57]]}}, "density": {"method": "The volume that VASP's r²SCAN+rVV10 gave after the learned potential's quench.", "known_error": "It was 4% from the measured density (root mean square) in 45 oxide glasses and dense films.", "g_per_cm3": 3.59}, "thermal_conductivity": {"method": "Calculated by the harmonic theory of Allen and Feldman, in r²SCAN+rVV10 without spin, by our plane-wave PAW DFT code. That relaxed the cell's atoms again at its volume, to 0.003 eV/Å, and found its force constants by perturbation theory, at 500 eV and Γ. They were interpolated to 4×4×4 wavevectors, with the long-ranged forces of the Born charges. A mode's diffusivity sums its couplings to the others by the heat flux, and we gave that sum's delta function a Gaussian's standard deviation of 1.3 meV, which is four spacings of the lower half of the modes. The modes have Bose–Einstein statistics, and the structure is frozen at every temperature. Anharmonicity, the long free paths of sound waves, any electrons' heat and a film's interfaces are left out.", "known_error": "It usually reads low, and it failed its check on films. For about 55 bulk oxide glasses at room temperature, it gave a median 0.8 of the measured value, and 0.65 to 1.1 for eight in ten. About a quarter of those were measured as diffusivities, which we multiplied by our own heat capacities. For 19 oxide and nitride films the median was 0.8 too, but that range was 0.5 to 1.6, and it predicted the changes between one laboratory's films no better than assuming none. In–Zn and In–Ga–Zn oxides read 0.45 to 0.75, and no oxide of Hf or Zr could be checked. Other temperatures are nearly unchecked, and the cold values can be much lower still, as Si₃N₄'s was at 100 K.", "at_300_k_w_per_m_k": 0.628, "along_x_y_and_z_at_300_k_w_per_m_k": [0.607, 0.616, 0.662], "by_temperature_w_per_m_k": {"100 K": 0.336, "150 K": 0.449, "200 K": 0.529, "250 K": 0.586, "300 K": 0.628, "400 K": 0.687, "500 K": 0.723, "600 K": 0.746}}, "dielectric_response": {"method": "Perturbation theory in r²SCAN+rVV10 by our DFT code, on a shifted 2×2×2 mesh, with the ions' part from the harmonic modes at Γ. One soft mode can dominate that part in a cell.", "known_error": "These weren't themselves checked against measurements. In 356 oxide cells both constants were a median 2% above those of a method in VASP, whose static constant erred by about 25% against measured oxides. That one was 1.6 to 1.8 times too high for five of nine films with much La or Zr, and only 0.4 to 0.6 of the four highest measured constants, those of Nb₂O₅, SrTa₂O₆, LaLuO₃ and a bismuth borate.", "electronic_dielectric_constant": 2.64, "static_dielectric_constant": 10.9, "mean_born_charges_e": {"Ba": 2.62, "Mg": 2.02, "O": -1.77, "Si": 3.09}}, "run_times": ["r²SCAN+rVV10 relaxation, perturbation theory with a field and Allen–Feldman sums in our DFT code (101 atoms): 556 s on 16 vCPUs (AMD EPYC)."]}